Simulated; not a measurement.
{"formula": "Y4Ru3In", "space_group": "P4/mmm", "property": "orbital make-up of the electronic states", "method": {"name": "r²SCAN, with Löwdin's projections of the states", "program": "our DFT code", "known_error": "In our tests on 61 crystals, our DFT code and VASP agreed within 0.05 eV on a centre and 1 point on a share nine times in ten, but another choice of orbitals often changes a share by 10 to 60% of itself, and typically moves a centre by 0.1 eV, or by 0.3 for an early metal's d and 0.7 for a metal's p."}, "notes": ["Our DFT code projects the states on free atoms' orbitals, made orthogonal by Löwdin's method, and our own script averages over energy, so counts and shares are approximate.", "A shell's centre is the mean energy of the middle 80% of its filled states, over all its element's atoms, and its marks are the means around their 10% and 90% points. Its count includes its share of the bonds, so a formally empty shell has one too.", "Energies are from the Fermi level, and states are counted down to −12 eV, or −17 for Y 4d, In 5s and In 5p. A shell may have gaps between its marks, so its centre is a mean and needn't be a level. Weight in a distant band can pull a mark far out, and the centre too.", "Densities of states are of both spins, and are converged to about 5%, except beside narrow peaks and in dips. Those at the Fermi level are averaged over about 0.1 eV, so beside a steep edge they take in its tail.", "The rest of the states lies in shells that aren't named, such as most elements' outer s, or in no orbital, as between the atoms. Most metals' empty p shells aren't projected on, so their neighbours' counts and shares take in part of that weight.", "The d shell of Y is wide enough to take in part of the neighbours' states, so its weight in the filled states and at the Fermi level can be too high.", "These states are calculated without spin–orbit coupling, which would split In 5p."], "values": {"filled_shells": {"Y 4d": {"electrons_per_atom": 2.0, "centre_eV": -1.95, "lower_mark_eV": -3.7, "upper_mark_eV": -0.6}, "Ru 4d": {"electrons_per_atom": 7.5, "centre_eV": -1.62, "lower_mark_eV": -2.7, "upper_mark_eV": -0.8}, "In 5s": {"electrons_per_atom": 1.1, "centre_eV": -6.07, "lower_mark_eV": -6.8, "upper_mark_eV": -2.7}, "In 5p": {"electrons_per_atom": 2.2, "centre_eV": -2.2, "lower_mark_eV": -3.7, "upper_mark_eV": -0.6}}, "states_at_the_fermi_level_per_eV_per_atom": 0.54, "mean_states_per_eV_per_atom_in_ranges_from_the_fermi_level": {"−1.5 to 0 eV": 1.23, "−0.3 to 0 eV": 0.55, "0 to 0.3 eV": 0.56, "0 to 1.5 eV": 0.55}, "shares_at_the_fermi_level_percent": {"Y 4d": 38, "Ru 4d": 32, "In 5p": 10, "In 5s": 1, "the rest": 18}, "states_at_the_fermi_level_per_eV_per_atom_of_its_element": {"Y 4d": 0.41, "Ru 4d": 0.47, "In 5s": 0.058, "In 5p": 0.45}}, "structure": {"cell": {"a": 4.88, "c": 7.117}, "sites": [["Y", "4i", 0, 0.5, 0.2329], ["Ru", "1a", 0, 0, 0], ["Ru", "1b", 0, 0, 0.5], ["Ru", "1c", 0.5, 0.5, 0], ["In", "1d", 0.5, 0.5, 0.5]], "relaxed_in": "r²SCAN", "starting_structure": "a calculated one from the Alexandria database"}, "ground_state": {"method": "r²SCAN", "program": "our DFT code", "energy_above_hull_meV_per_atom": 55, "magnetic_order": "none"}, "notes_on_the_results": {"notes": ["Within 1.5 eV of the Fermi level the density of states, per eV and atom and averaged over about 0.1 eV, is highest (2.50) at the lower end of that range. Within 1.5 eV of the Fermi level it is lowest (0.34) at +0.70 eV."]}, "run_times": {"this_property": ["Our DFT code, r²SCAN single point with density of states (8 atoms, 245 k-points, 1,764-point k-mesh for the density of states): 17 s on 16 vCPUs (AMD EPYC)."]}}